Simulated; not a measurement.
{"formula": "AgPdTe", "space_group": "F-43m", "property": "Bader charges", "method": {"name": "r²SCAN, with Bader's analysis of the density", "program": "our DFT code", "known_error": "In our tests on over 100 crystals, our DFT code's and VASP's mean charges of an element differed by 0.01 e in the median, and by about 0.3 e at most, in perchlorates, where our DFT code's match a calculation with all the electrons."}, "notes": ["A Bader charge is not an oxidation state: in a salt it's usually smaller, and in an alloy it also counts how the atoms share the space.", "Our own script averages the atoms' charges, and gives any maximum of the density on a bond between two like atoms of a non-metal or metalloid to those atoms.", "Electrons between the atoms, as in an electride, count as an atom's unless the density has a maximum there.", "The values leave out spin–orbit coupling."], "values": {"mean_charges_e": {"Ag": 0.19, "Pd": -0.21, "Te": 0.02}, "mean_basin_volumes_Å3": {"Ag": 19.3, "Pd": 18.0, "Te": 27.4}}, "structure": {"cell": {"a": 6.37}, "sites": [["Ag", "4a", 0, 0, 0], ["Pd", "4c", 0.25, 0.25, 0.25], ["Te", "4b", 0.5, 0.5, 0.5]], "relaxed_in": "r²SCAN", "starting_structure": "a calculated one from the Alexandria database"}, "ground_state": {"method": "r²SCAN", "program": "our DFT code", "energy_above_hull_meV_per_atom": 69, "magnetic_order": "none"}, "run_times": {"this_property": ["Our DFT code, r²SCAN single point with Bader charges (3 atoms, 15×15×15 k-mesh): 15 s on 4 vCPUs (Intel Xeon)."]}}